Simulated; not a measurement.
{"material": "amorphous SiO₂/largely crystalline HfO₂ with an oxide layer of 75% Y and 25% Sc", "family": "dipole layers between amorphous silica and largely crystalline hafnia", "design": {"dopant": "Y", "codopant": "Sc", "share": 25}, "added_cations_1e14_per_cm2": {"Sc": 1.81, "Y": 5.44}, "method": "Learned potentials made this structure. NEP89 quenched the two films, and PET-MAD relaxed them, and then, with every mass set to 25 u, melted the middle of the stack at 5000 K, held it at 3200 K for 4.5 ps, cooled it to 1400 K in 9 ps and then to 100 K, and relaxed it. r²SCAN at 500 eV (PAW, Γ point, dipole correction) then relaxed it for up to 12 steps, towards 0.12 eV/Å. Atoms tagged 0 stayed where the potentials put them, and those tagged 2 moved as one body. The undoped stacks' and crystalline oxides' values were calculated beforehand in the DFT code, with the same PAW files. A threshold shift is the vacuum step of a blank, which is the same stack with a layer of HfO₂, less this stack's.", "check_against_measurements": "This method missed its check: for six elements, differences between mean shifts were 0.32 V off, where 0.25 was allowed and predicting no change gives 0.44. That supports a large change's direction, and not its size. The other quantities are unchecked. Measured with Sc alone, in other stacks: −0.05 V for a whole film of its oxide, with fixed charge taken out (Adachi et al., ECS Transactions 11(4), 157, 2007). Measured with Y alone, in other stacks: −0.14 V for 0.1 nm of its oxide, and −0.22 V for 0.7 nm (Zheng et al., IEEE Transactions on Electron Devices, 2022).", "limits": "There is no silicon channel, gate metal or fixed charge, and the layer was put at the interface by hand. The potentials have no explicit long-range electrostatics. PET-MAD's energies favour large dipoles more than r²SCAN's do, so it probably exaggerates differences between layers. The slab's free faces can set its gap. The melt's height is fixed by an assumed volume for each oxide, which the added thickness mostly repeats.", "note": "This is one small glass. Its step scatters from glass to glass by 0.6 to 1.2 V, depending on the layer, so only the mean of many is a prediction. A state's shares are as the DFT code divides it among the atoms, and another division would give other shares.", "zero_of_the_shifts": "The blank only adds HfO₂ to HfO₂, which should shift nothing, yet its vacuum step lies 0.26 ± 0.05 V from that of the stack with no layer, for an unknown cause. So the zero of these shifts is unsure by about that much, and those from the blank were mostly more negative than the measured ones.", "threshold_shift_of_all_cells_V": {"mean": -0.371, "standard_error": 0.071, "cells": 128, "mean_from_the_stack_with_no_layer": -0.106}, "r2SCAN": {"vacuum_step_hafnia_less_silica_eV": -0.679, "slab_gap_eV": 4.144, "highest_filled_state_shares": {"O": 0.95, "Si": 0.0, "Hf": 0.04, "Sc": 0.01, "Y": 0.0}, "lowest_empty_state_shares": {"O": 0.51, "Si": 0.08, "Hf": 0.05, "Sc": 0.18, "Y": 0.18}, "threshold_shift_V": -0.913, "largest_force_left_eV_per_angstrom": 0.079, "dopants": {"Sc": {"effective_coordination_number": 4.87, "oxygen_bond_angstrom": 2.101, "share_of_its_oxygens_on_Si": 0.18, "share_of_its_oxygens_on_Hf": 0.82}, "Y": {"effective_coordination_number": 5.0, "oxygen_bond_angstrom": 2.249, "share_of_its_oxygens_on_Si": 0.52, "share_of_its_oxygens_on_Hf": 0.56}}, "Si_O_Si_bridges": 41, "oxygens_on_one_Si": 14, "O_O_bonds": 0}, "structure_from_the_learned_potentials": {"cell_angstrom": [10.5, 10.5, 29.0], "elements": "O O O Si O Si O Si O O O Si Si O Si O Si O O Si O O O Si Si O O O Si Si O Si O Si O Si O Si O Si O O Si O Si O O O O Si O O O O O O O O O O Si O Si O Si O O O O O Si O O O O O Hf O Hf Hf Hf Hf O O O O Hf O O Hf O O Hf O O Hf O O Hf O O O Hf O O O O Hf O Hf Hf O O O Hf O Hf O Hf O Hf O O Hf O O O O O O O O O O Hf Hf O Hf O Hf O O Hf O Sc Y O Y O Sc O Y O O O Y O Y Y O O O O O", "tags": "00010110010111000001011011011100011010101001101101001010110000110101000111112111221121212222221222112111212122122211121211122221211211212212211211111111111111111111", "positions_angstrom": [[5.747, 2.725, 7.767], [1.735, 3.892, 5.798], [0.318, 4.396, 7.945], [6.224, 3.097, 9.278], [6.294, 5.914, 7.627], [3.834, 4.824, 10.392], [2.542, 4.407, 9.531], [0.259, 4.372, 6.318], [9.318, 0.576, 5.537], [6.582, 4.662, 14.951], [5.131, 6.697, 5.531], [0.362, 8.089, 12.048], [0.964, 4.728, 9.38], [1.544, 1.561, 11.516], [8.843, 1.992, 6.197], [10.344, 5.91, 5.914], [7.461, 5.685, 8.729], [9.013, 8.357, 6.177], [1.593, 8.544, 7.901], [6.141, 8.875, 11.857], [6.5, 4.325, 5.576], [5.368, 8.558, 10.455], [1.659, 7.137, 12.405], [5.953, 2.95, 6.178], [1.431, 7.906, 9.38], [7.051, 7.589, 12.312], [3.918, 0.04, 8.764], [0.225, 3.803, 10.496], [7.799, 5.28, 15.861], [4.389, 7.717, 9.49], [9.634, 3.344, 5.707], [9.035, 6.769, 6.379], [1.346, 0.962, 8.569], [2.416, 5.827, 13.064], [3.382, 5.111, 11.921], [6.416, 5.857, 5.998], [2.924, 8.181, 10.041], [2.049, 9.017, 6.418], [6.701, 1.889, 10.239], [10.226, 0.905, 8.6], [7.49, 6.5, 10.107], [4.352, 7.884, 7.87], [3.193, 3.701, 6.526], [0.924, 6.38, 9.477], [8.095, 6.501, 11.616], [0.735, 9.336, 5.561], [0.645, 8.776, 10.52], [6.497, 1.761, 13.031], [9.304, 1.963, 7.766], [6.205, 1.097, 11.561], [8.743, 6.346, 7.951], [9.842, 10.011, 7.873], [1.298, 4.858, 13.671], [4.4, 3.028, 5.613], [8.598, 1.769, 14.981], [3.531, 5.275, 7.008], [4.984, 3.715, 10.148], [4.55, 6.164, 9.834], [7.236, 1.981, 5.862], [2.794, 10.474, 6.526], [9.833, 9.723, 6.273], [7.792, 6.409, 5.423], [0.135, 2.276, 11.172], [9.712, 2.317, 12.511], [3.943, 6.858, 6.634], [9.864, 1.249, 10.126], [7.516, 4.09, 9.046], [0.226, 9.289, 13.075], [2.828, 7.73, 5.82], [3.059, 2.506, 7.649], [2.815, 0.906, 7.878], [4.647, 0.7, 11.688], [9.474, 9.944, 15.732], [4.196, 2.438, 17.866], [0.601, 3.36, 17.524], [1.704, 0.593, 17.29], [0.51, 5.624, 23.146], [3.889, 1.094, 15.041], [8.111, 0.735, 16.537], [0.501, 4.236, 19.248], [2.261, 8.288, 22.042], [7.508, 5.625, 23.146], [1.124, 2.257, 15.07], [9.381, 2.868, 19.918], [7.51, 6.877, 21.563], [9.027, 0.585, 18.398], [9.259, 8.288, 22.044], [5.804, 2.742, 19.907], [7.507, 4.153, 21.759], [5.756, 3.037, 22.048], [0.508, 9.403, 21.759], [9.257, 4.477, 23.574], [7.51, 0.372, 23.152], [7.507, 1.626, 21.571], [9.142, 8.07, 20.009], [0.509, 0.371, 23.153], [5.764, 9.725, 23.574], [2.259, 4.475, 23.576], [2.776, 2.04, 16.329], [2.283, 8.164, 19.962], [7.512, 9.406, 21.755], [5.673, 7.855, 19.433], [0.741, 4.259, 15.532], [4.278, 5.243, 17.807], [5.754, 1.669, 23.525], [7.051, 10.176, 11.585], [2.257, 6.917, 23.514], [3.218, 6.112, 16.297], [5.759, 6.92, 23.516], [4.008, 5.624, 23.144], [5.789, 3.98, 18.219], [4.005, 4.151, 21.756], [9.257, 9.723, 23.577], [9.26, 1.667, 23.525], [2.439, 9.382, 18.234], [7.356, 5.239, 17.436], [5.668, 8.69, 17.505], [2.256, 1.665, 23.527], [0.447, 7.275, 19.49], [5.756, 4.479, 23.57], [4.397, 1.118, 19.384], [1.809, 5.728, 19.26], [1.185, 6.219, 16.192], [2.257, 3.034, 22.051], [0.508, 6.876, 21.561], [4.009, 6.877, 21.561], [2.261, 9.722, 23.572], [0.577, 8.51, 17.914], [9.261, 6.918, 23.518], [9.569, 5.776, 19.014], [7.982, 6.802, 15.28], [0.509, 1.624, 21.569], [1.918, 2.958, 19.936], [6.076, 5.349, 19.647], [9.257, 3.036, 22.05], [7.602, 6.707, 19.285], [4.006, 1.625, 21.569], [5.762, 8.288, 22.042], [7.161, 2.373, 17.644], [4.011, 0.372, 23.152], [4.013, 9.404, 21.758], [3.446, 7.664, 17.73], [7.629, 1.582, 19.461], [0.509, 4.151, 21.759], [5.424, 0.324, 14.292], [9.53, 7.976, 16.4], [9.567, 7.131, 11.796], [0.613, 1.272, 19.217], [7.665, 8.053, 17.721], [3.974, 6.516, 19.433], [6.199, 0.196, 19.37], [10.398, 0.757, 14.075], [5.185, 7.405, 16.035], [5.29, 8.993, 13.246], [6.457, 10.197, 16.02], [7.996, 3.347, 13.564], [9.164, 4.484, 15.424], [2.89, 0.06, 10.726], [5.897, 6.74, 14.181], [2.549, 0.246, 19.713], [3.537, 6.289, 14.206], [4.275, 10.147, 17.823], [2.798, 4.105, 15.971], [7.832, 5.139, 12.365]]}, "structure_after_r2SCAN": {"cell_angstrom": [10.5, 10.5, 29.0], "elements": "O O O Si O Si O Si O O O Si Si O Si O Si O O Si O O O Si Si O O O Si Si O Si O Si O Si O Si O Si O O Si O Si O O O O Si O O O O O O O O O O Si O Si O Si O O O O O Si O O O O O Hf O Hf Hf Hf Hf O O O O Hf O O Hf O O Hf O O Hf O O Hf O O O Hf O O O O Hf O Hf Hf O O O Hf O Hf O Hf O Hf O O Hf O O O O O O O O O O Hf Hf O Hf O Hf O O Hf O Sc Y O Y O Sc O Y O O O Y O Y Y O O O O O", "tags": "00010110010111000001011011011100011010101001101101001010110000110101000111112111221121212222221222112111212122122211121211122221211211212212211211111111111111111111", "positions_angstrom": [[5.747, 2.725, 7.767], [1.735, 3.892, 5.798], [0.318, 4.396, 7.945], [6.228, 3.1, 9.267], [6.294, 5.914, 7.627], [3.842, 4.821, 10.358], [2.56, 4.392, 9.485], [0.259, 4.372, 6.318], [9.318, 0.576, 5.537], [6.51, 4.651, 14.877], [5.131, 6.697, 5.531], [0.357, 8.091, 11.996], [0.982, 4.724, 9.368], [1.527, 1.568, 11.498], [8.843, 1.992, 6.197], [10.344, 5.91, 5.914], [7.461, 5.685, 8.729], [9.013, 8.357, 6.177], [1.593, 8.544, 7.901], [6.126, 8.885, 11.809], [6.5, 4.325, 5.576], [5.415, 8.569, 10.38], [1.656, 7.141, 12.304], [5.953, 2.95, 6.178], [1.442, 7.898, 9.374], [7.056, 7.628, 12.28], [3.918, 0.04, 8.764], [0.237, 3.806, 10.475], [7.752, 5.295, 15.731], [4.396, 7.72, 9.48], [9.634, 3.344, 5.707], [9.035, 6.769, 6.379], [1.346, 0.962, 8.569], [2.375, 5.822, 12.974], [3.374, 5.096, 11.872], [6.416, 5.857, 5.998], [2.933, 8.179, 10.037], [2.049, 9.017, 6.418], [6.699, 1.858, 10.181], [10.226, 0.905, 8.6], [7.485, 6.52, 10.087], [4.352, 7.884, 7.87], [3.193, 3.701, 6.526], [0.945, 6.371, 9.463], [8.081, 6.526, 11.598], [0.735, 9.336, 5.561], [0.628, 8.78, 10.472], [6.433, 1.814, 12.956], [9.304, 1.963, 7.766], [6.187, 1.105, 11.514], [8.743, 6.346, 7.951], [9.842, 10.011, 7.873], [1.232, 4.858, 13.518], [4.4, 3.028, 5.613], [8.572, 1.779, 14.876], [3.531, 5.275, 7.008], [5.002, 3.716, 10.146], [4.558, 6.166, 9.821], [7.236, 1.981, 5.862], [2.794, 10.474, 6.526], [9.833, 9.723, 6.273], [7.792, 6.409, 5.423], [0.124, 2.289, 11.153], [9.674, 2.342, 12.458], [3.943, 6.858, 6.634], [9.858, 1.247, 10.117], [7.516, 4.09, 9.046], [0.251, 9.289, 13.021], [2.828, 7.73, 5.82], [3.059, 2.506, 7.649], [2.815, 0.906, 7.878], [4.636, 0.681, 11.633], [9.395, 9.935, 15.566], [4.168, 2.459, 17.664], [0.551, 3.356, 17.347], [1.646, 0.629, 17.087], [0.487, 5.647, 22.932], [3.792, 1.091, 14.848], [8.049, 0.723, 16.392], [0.478, 4.268, 19.054], [2.238, 8.311, 21.827], [7.485, 5.648, 22.932], [1.083, 2.294, 14.898], [9.354, 2.904, 19.711], [7.487, 6.9, 21.348], [8.999, 0.622, 18.218], [9.236, 8.311, 21.83], [5.773, 2.758, 19.7], [7.484, 4.176, 21.544], [5.733, 3.06, 21.834], [0.485, 9.426, 21.544], [9.234, 4.5, 23.359], [7.487, 0.395, 22.938], [7.484, 1.649, 21.356], [9.121, 8.098, 19.793], [0.486, 0.394, 22.938], [5.74, 9.748, 23.359], [2.236, 4.498, 23.362], [2.729, 2.07, 16.157], [2.253, 8.197, 19.753], [7.488, 9.429, 21.541], [5.646, 7.89, 19.248], [0.672, 4.263, 15.388], [4.254, 5.266, 17.622], [5.731, 1.692, 23.31], [7.041, 10.194, 11.592], [2.234, 6.94, 23.3], [3.131, 6.131, 16.173], [5.736, 6.943, 23.302], [3.984, 5.647, 22.93], [5.757, 4.014, 18.032], [3.982, 4.174, 21.542], [9.234, 9.746, 23.362], [9.237, 1.69, 23.31], [2.402, 9.419, 18.034], [7.347, 5.285, 17.307], [5.652, 8.741, 17.343], [2.233, 1.688, 23.313], [0.425, 7.306, 19.281], [5.733, 4.502, 23.356], [4.37, 1.142, 19.177], [1.792, 5.759, 19.018], [1.089, 6.24, 16.015], [2.234, 3.057, 21.837], [0.485, 6.899, 21.347], [3.986, 6.9, 21.347], [2.238, 9.745, 23.357], [0.547, 8.544, 17.706], [9.238, 6.941, 23.304], [9.549, 5.809, 18.813], [7.933, 6.794, 15.112], [0.486, 1.647, 21.355], [1.897, 2.99, 19.723], [6.03, 5.373, 19.469], [9.234, 3.059, 21.836], [7.578, 6.736, 19.094], [3.983, 1.648, 21.355], [5.738, 8.311, 21.828], [7.135, 2.419, 17.437], [3.988, 0.395, 22.937], [3.99, 9.427, 21.544], [3.396, 7.687, 17.547], [7.606, 1.635, 19.26], [0.486, 4.174, 21.545], [5.34, 0.322, 14.155], [9.52, 7.961, 16.204], [9.56, 7.134, 11.769], [0.577, 1.299, 19.024], [7.641, 8.086, 17.525], [3.954, 6.539, 19.246], [6.191, 0.227, 19.092], [10.36, 0.758, 14.0], [5.171, 7.438, 15.89], [5.204, 8.959, 13.143], [6.384, 10.225, 15.842], [7.947, 3.352, 13.499], [9.102, 4.485, 15.287], [2.849, 0.06, 10.722], [5.831, 6.717, 14.07], [2.514, 0.283, 19.505], [3.476, 6.302, 14.111], [4.227, 10.178, 17.621], [2.717, 4.133, 15.841], [7.779, 5.165, 12.327]]}, "run_times": ["melt and quench of 2 cells with the learned potential PET-MAD, 64 runs (164 atoms): 2,374 to 6,176 s each on 4 vCPUs (AMD EPYC, Intel Xeon).", "r²SCAN relaxation, 128 runs (164 atoms): 116 to 1,543 s each on 16 vCPUs (AMD EPYC, Intel Xeon).", "HSE06 single point, 4 runs (164 atoms): 417 to 856 s each on 16 vCPUs (AMD EPYC, Intel Xeon)."]}